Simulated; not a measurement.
{"fragment": "SiH2Cl2", "formula": "SiH2Cl2", "covered_by": "W*, 23 in the cell, or 18.5 a nm²", "face": "tetragonal WSi₂(112)", "about": "Part of a network of reactions for the thermal atomic layer deposition of WSi2 on itself. The slab was cut from the crystal at rev-vdW-DF2's lattice (a = 3.226, c = 7.858 Å), and is 8.4 Å thick, with its lowest 57% of atoms held and Si outermost. In rev-vdW-DF2 it had the lowest surface energy of 19 endings of 9 low-index faces that aren't polar, each in its smallest cell, at chemical potentials midway between those of the film's equilibria with its two neighbouring solids. In rev-vdW-DF2's tests of this slab with Cl, CO and an adatom, a finer k-mesh than the energies' moved an energy of adsorption by up to 0.005 eV (0.3%), a wider cell (where the site was the same) by 0.04 eV (2.4%), and more held layers by 0.09 eV (5.5%), where the percentages are of those energies' mean size. Its outer atoms shift off their symmetric places, in patterns that lie within 0.02 eV a cell of one another. The film is taken to be this form of the crystal, though it may grow in another, or be amorphous.", "method": "Plane-wave PAW DFT in our DFT code. rev-vdW-DF2 made the structures and vibrations, from starts that learned potentials proposed, and r²SCAN+rVV10, optB88-vdW and RPBE are single points on those structures. optB88-vdW is close kin to rev-vdW-DF2, so their agreement shows little. RPBE has no dispersion, so it binds large fragments too weakly, to the slab and to each other. A star marks what is adsorbed. Energies are electronic, with no zero-point energy unless they say so. PET-MAD ran with D3 dispersion. The slab is W24Si60, with its lowest 48 atoms held, in a cell of 1.24 nm² by 27.5 Å, with a dipole correction. Its k-mesh is 2×2 shifted for structures and 3×3 for energies, which are extrapolated from a Gaussian smearing of 0.2 eV. Each energy had a search for lower electronic states. rev-vdW-DF2's also tested for a magnet, and the other methods have spin only where it found one. In a bond or a structure the slab's atoms are marked (s) and the layer's (l), and z is from the slab's highest atom under the layer alone. Atoms count as bonded within 1.22 times the sum of their covalent radii plus 0.1 Å, and hollows of different stacking aren't told apart. Wavenumbers are with the slab held still, so by the reduced mass the stretch of a bond to one of its atoms is too low, by up to about half where that atom is much the lighter. The layer is held still too, so the stretch of a heavy atom's bond to one of its light atoms can be several times too low. The layer serves as the surface. Its atoms stay near their places in the lowest arrangement found in which all touch the slab, and none of the slab's moves by over about 1.8 Å. Each energy is taken against that layer alone. Whatever the equation names is added to the whole layer. Whether such a layer would form, or last at a process's temperature, isn't tested here.", "the_layer_alone_in_rev-vdW-DF2": {"copies_by_their_bonds": {"W to 1 Si": 8, "W to 5 Si and 2 W": 5, "W to 2 Si": 4, "W to 3 Si and 1 W": 3, "W to 2 Si and 1 W": 2, "W to 5 Si and 1 W": 1}, "contacts_of_bonding_length_between_copies": {"W–W": 73}}, "known_errors": ["Against 9 binding energies of H, O and small molecules on Ru, Rh and Ir, derived from measurements, the mean absolute error was 0.33 eV (29% of the mean size) in rev-vdW-DF2, 0.49 (43%) in r²SCAN+rVV10, 0.33 (29%) in optB88-vdW and 0.29 (25%) in RPBE. In rev-vdW-DF2, all of them were too strong. RPBE's error is mostly that of NH₃ and two alkanes, which it binds too weakly or not at all. In rev-vdW-DF2, 7 differences between them of over 0.2 eV (0.61 on average) were 25% off, and 100% had the right sign. So rev-vdW-DF2 missed our pass mark (0.2 eV and 25%, with differences under 50% off and 85% right in sign). Trends between faces are barely tested. No measured case had a halogen, a precursor or a large ligand, or was on Mo or a compound.", "That check is of clean faces. Among spectators only two values were checked, water's binding among O on Ru and CO's barrier to burning among O on Rh (with 0.44 of a layer, against the measured 0.5), and the mean absolute error was 0.18 eV (20% of the mean size) in rev-vdW-DF2, 0.33 (37%) in r²SCAN+rVV10, 0.18 (21%) in optB88-vdW and 0.27 (30%) in RPBE. These are too few for a pass.", "A lower arrangement may exist. A fragment that is no step's reactant has seldom had such a start.", "Of 161 random states and tops on covered faces, a search twice as long from another seed found one lower by over 0.1 eV for 29 (18%), by 1.12 eV at most, and only a higher one for 25. It found one for 1 of the 2 that had none.", "In 14 random cases with no spin in the narrower cells, VASP's r²SCAN+rVV10 gave the saddles' heights over their two ends within 0.008 eV of this program's on average (1.0% of their mean size), and 0.04 eV at worst."], "search": "The learned potential PET-MAD relaxed 112 starts, and then 64 changes to the lowest. The starts brought the free molecule down onto the layer, and as that could bond its centre to the surface, 48 more were docked. Another learned potential relaxed the lowest again, with more starts. DFT relaxed 3 of the proposed structures.", "reaction": "SiH2Cl2(g) → SiH2Cl2*", "its_energy_eV": {"covered": {"rev-vdW-DF2": -3.84, "r²SCAN+rVV10": -4.27, "optB88-vdW": -3.76, "RPBE": -2.82, "range": "1.45 eV, 39% of their mean size (0.51 eV without RPBE)", "signs": "agree"}, "clean": {"rev-vdW-DF2": -0.38, "r²SCAN+rVV10": -0.39, "optB88-vdW": -0.46, "RPBE": 0.18}}, "rise_from_the_clean_face_eV": {"rev-vdW-DF2": -3.46, "r²SCAN+rVV10": -3.88, "optB88-vdW": -3.31, "RPBE": -2.99, "range": "0.89 eV, 26% of their mean size (0.57 eV without RPBE)", "signs": "agree"}, "in_rev-vdW-DF2": {"bonded": "Cl to 1 W (×2); Si to 4 W; H to 1 W (×2)", "bonded_on_the_clean_face": "no bond to the slab", "bonds_to_the_slab_Å": {"Cl1–W(l)": [2.55], "Si2–W(l)": [2.45, 2.65, 2.69, 2.9], "H3–W(l)": [1.82], "H4–W(l)": [1.85], "Cl5–W(l)": [2.53]}, "own_bonds_Å": {"Cl1–Si2": 2.3, "Si2–H3": 1.76, "Si2–H4": 1.83, "Si2–Cl5": 2.29}, "bader_charge_e": -1.13, "bader_charges_e": {"Cl1": -0.66, "Si2": 1.17, "H3": -0.5, "H4": -0.47, "Cl5": -0.66}, "work_function_eV": {"the_layer_alone": 4.53, "with_it": 4.49}, "wavenumbers_cm-1": "97 102 115 124 151 220 259 291 364 644 664 730 938 1504 1584", "structure_Å": "Cl1 0.00 0.00 4.61; Si2 -1.58 1.18 3.43; H3 -0.45 2.50 3.70; H4 -2.80 0.01 4.12; Cl5 -2.96 2.73 4.42; W(l) 0.99 -0.52 2.32; W(l) -0.14 2.83 1.94; W(l) -3.22 3.03 1.92; W(l) -1.44 0.41 1.10; W(l) -3.35 -0.59 2.46"}, "notes": ["SiH2Cl2* is bound differently on the clean face (no bond to the slab), so the two faces' values are of unlike states."], "doubts": ["Some of these results are doubtful; see the notes after them."], "notes_on_the_results": {"doubts": ["SiH2Cl2* moves distant atoms of the slab or the layer by up to 0.51 Å, so its energy may include a change of the face itself.", "In rev-vdW-DF2 1 of 3 starts of SiH2Cl2* didn't stay as they were. The lowest of those became 2 Cl* + 2 H* + Si*, 2.38 eV below the given state, which may be short-lived.", "On PET-MAD 87 of 112 starts of SiH2Cl2* broke up, so it may split as it lands. Its state is only the lowest that stayed whole.", "The layer itself may not last. In rev-vdW-DF2 a structure of it in which a copy rose out of contact with the slab lay 0.14 eV lower, and was set aside."]}, "run_times": ["a search for a fragment's layers with the learned potential PET-MAD (112 atoms): 5,081 s on 16 vCPUs (AMD EPYC).", "anneals by molecular dynamics, and relaxations with a learned potential, and not DFT (107 atoms): 39 s on one shared H100.", "relaxations with a learned potential, and not DFT, 2 runs (107 to 112 atoms): 2 to 12 s each on one shared H100.", "rev-vdW-DF2 relaxation of a slab in our DFT code, 8 runs (107 to 112 atoms): 156 to 692 s each on 16 vCPUs (AMD EPYC, Intel Xeon).", "rev-vdW-DF2 single point on a slab in our DFT code, with a search for lower electronic states, 4 runs (107 to 112 atoms): 27 to 498 s each on 16 vCPUs (AMD EPYC, Intel Xeon).", "a search for a fragment's poses with the learned potential PET-MAD (112 atoms): 2,077 s on 16 vCPUs (Intel Xeon).", "r²SCAN+rVV10 single point on a slab in our DFT code, with a search for lower electronic states, 2 runs (107 to 112 atoms): 178 to 396 s each on 16 vCPUs (AMD EPYC, Intel Xeon).", "optB88-vdW single point on a slab in our DFT code, with a search for lower electronic states, 2 runs (107 to 112 atoms): 53 to 75 s each on 16 vCPUs (AMD EPYC, Intel Xeon).", "RPBE single point on a slab in our DFT code, with a search for lower electronic states, 2 runs (107 to 112 atoms): 47 to 143 s each on 16 vCPUs (AMD EPYC, Intel Xeon).", "rev-vdW-DF2 force constants of an adsorbate by finite differences in our DFT code (112 atoms): 1,233 s on 16 vCPUs (Intel Xeon)."]}